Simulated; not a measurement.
{"molecule": "RhCp(NCMe)", "what": "The cross section and rate for the ionisation of (acetonitrile)(cyclopentadienyl)rhodium by electrons, with its polarisability, in the gas", "formula": "C7H8NRh", "ligands": {"Cp": "cyclopentadienyl", "NCMe": "acetonitrile"}, "about": "Each species is calculated as one molecule in vacuum, in its lowest form found. Molecules are chosen to fill series, and some have never been made.", "note": "RhCp(NCMe) has 1 further Rh–C contact at a bonding distance (1.96 Å).", "series": ["The ions of MCp(NCMe), in the gas", "The ions of RhCpL (L neutral), in the gas"], "method": {"structure": "The lowest form found of the neutral, a singlet, from starts that the learned potential OrbMol-v2 proposed. It was relaxed in ωB97X-D3(BJ), in PySCF.", "cross_section": "The binary-encounter-Bethe (BEB) model of Kim and Rudd (Phys. Rev. A 50, 3954), a formula with no fitted constant, on the binding and kinetic energies of Hartree–Fock orbitals from PySCF 2.15.1. Those are in def2-TZVP. The level with the largest share (80%) of the orbital that ωB97X-D3(BJ)'s ion lacks is moved to ωB97M-V's vertical ionisation energy, as is any that lies above that, and the others keep Hartree–Fock's energies, which are often too deep. The rates depend strongly on those levels, so they're rougher than the peak. It's the total over all the ions that a collision gives, but leaves out excitation followed by autoionisation. Orbitals of like energies are listed together. Atoms beyond Ne have that basis uncontracted, and SBKJC core potentials, after Huo and Kim (Chem. Phys. Lett. 319, 576). Ionisation from those cores is left out.", "on_G₀W₀'s_levels": "The same sum, on ωB97X-D3(BJ)'s orbitals in that basis, with their binding energies from PySCF's G₀W₀ (density-fitted, by analytic continuation), and with no level moved. Each estimates a band of the photoelectron spectrum, without spin–orbit coupling, though beyond about 20 eV a real band often breaks up into satellites. Levels that DFT puts deeper than 40 eV only keep DFT's energies, and are marked so. A level's make-up is Löwdin's, in the free atoms' orbitals.", "dipole_and_polarisability": "ωB97M-V without its VV10 term, in PySCF, with all electrons in x2c-TZVPPall and diffuse functions. The polarisability is the electronic part alone, from the dipole in small static fields."}, "checks_against_measurements": ["On 1 measured peak cross section of a transition metal's compound, BEB on Hartree–Fock's levels is off by 0.30 Å² (2.0%), but that is too few to judge. BEB on G₀W₀'s levels is off by 9.7%.", "The rates, and the cross sections away from the peak, aren't checked.", "On 23 measured first photoelectron bands of transition metals' compounds (mostly closed shells), G₀W₀ is off by a mean of 0.25 eV (2.6%) and at most 0.7 eV, which passes the limit of 5% that was set beforehand. Their deeper levels aren't checked.", "On 16 measured polarisabilities (of hydrides, halides, three metallocenes and OsO4), ωB97M-V is off by a mean of 0.31 Å³ (3.6%), which passes the limit of 6% that was set beforehand, as do its trends. It had no case like this one, so this counts as unchecked."], "vertical_ionisation_energy_eV": {"ωB97M-V": 7.53, "PBE0-D3(BJ)": 7.43, "r²SCAN-D4": 7.37, "B2GP-PLYP-D3(BJ)": 7.57}, "Hartree–Fock_orbitals_[binding_eV,kinetic_eV,electrons]": [[7.8, 40.7, 2, "moved to the ionisation energy"], [10.1, 38.1, 2], [10.2, 58.3, 2], [11.0, 69.5, 2], [11.2, 72.5, 2], [11.5, 50.3, 2], [12.4, 37.7, 2], [13.3, 47.2, 2], [14.8, 35.6, 6], [15.4, 34.1, 2], [15.6, 39.0, 2], [16.0, 26.3, 2], [16.0, 34.1, 2], [16.6, 34.9, 2], [18.6, 43.1, 2], [19.9, 27.6, 2], [20.6, 36.0, 4], [26.8, 40.2, 6], [32.5, 47.2, 4], [64.6, 65.0, 6], [102.1, 43.3, 2], [306.3, 435.9, 14], [423.4, 602.2, 2]], "BEB_cross_section_Å²": {"8 eV": 0.1, "10 eV": 0.553, "12 eV": 1.49, "15 eV": 3.47, "20 eV": 7.79, "30 eV": 14.5, "50 eV": 20.3, "70 eV": 21.7, "100 eV": 21.4, "200 eV": 17.3, "500 eV": 10.4, "1000 eV": 6.33}, "its_peak": {"eV": 78, "Å²": 21.8}, "BEB_rate_coefficient_for_Maxwellian_electrons_m³_per_s": {"kT = 2 eV": {"value": 8.6e-16, "with_the_methods'_highest_and_lowest_ionisation_energies": [8.5e-16, 9.3e-16]}, "kT = 3 eV": {"value": 5.4e-15, "with_the_methods'_highest_and_lowest_ionisation_energies": [5.4e-15, 5.7e-15]}, "kT = 5 eV": {"value": 3.1e-14, "with_the_methods'_highest_and_lowest_ionisation_energies": [3e-14, 3.1e-14]}, "kT = 10 eV": {"value": 1.5e-13, "with_the_methods'_highest_and_lowest_ionisation_energies": [1.5e-13, 1.5e-13]}}, "on_G₀W₀'s_levels": {"G₀W₀_levels_[binding_eV,kinetic_eV,electrons,make-up]": [[7.5, 47.2, 2, "53% C 2p, 22% N 2p"], [8.1, 61.5, 2, "64% Rh 4d"], [8.5, 69.6, 4, "88% Rh 4d"], [10.0, 39.6, 2, "66% C 2p"], [10.5, 48.0, 2, "49% C 2p, 32% Rh 4d"], [11.7, 47.1, 2, "38% N 2p, 34% C 2p"], [11.9, 40.9, 2, "40% C 2p, 28% N 2p"], [13.1, 42.0, 2, "51% C 2p, 22% N 2p"], [13.5, 38.3, 4, "72% C 2p"], [14.0, 30.4, 2, "72% C 2p"], [14.1, 35.0, 2, "64% C 2p, 26% H 1s"], [14.5, 35.0, 2, "67% C 2p, 25% H 1s"], [14.9, 27.8, 2, "61% C 2p, 25% H 1s"], [14.9, 32.2, 2, "61% C 2p"], [16.5, 42.7, 2, "43% C 2p"], [18.0, 27.5, 2, "53% C 2p, 28% H 1s"], [18.4, 36.9, 4, "48% C 2p, 26% C 2s"], [23.0, 42.0, 4, "54% C 2s, 28% C 2p"], [23.4, 39.9, 2, "49% C 2s, 23% C 2p"], [27.1, 51.9, 2, "42% C 2s, 28% N 2s"], [27.5, 43.9, 2, "48% C 2s, 21% C 2p"], [56.2, 65.5, 4, "99% Rh 4p", "DFT's"], [57.3, 64.7, 2, "97% Rh 4p", "DFT's"], [89.9, 43.9, 2, "96% Rh 4s", "DFT's"], [280.3, 435.4, 14, "99% C 1s", "DFT's"], [392.0, 601.4, 2, "100% N 1s", "DFT's"]], "BEB_cross_section_Å²": {"8 eV": 0.0933, "10 eV": 1.12, "12 eV": 2.63, "15 eV": 5.48, "20 eV": 11.0, "30 eV": 18.6, "50 eV": 24.8, "70 eV": 26.1, "100 eV": 25.4, "200 eV": 20.3, "500 eV": 12.0, "1000 eV": 7.3}, "its_peak": {"eV": 74, "Å²": 26.1}, "BEB_rate_coefficient_for_Maxwellian_electrons_m³_per_s": {"kT = 2 eV": 1.4e-15, "kT = 3 eV": 8.5e-15, "kT = 5 eV": 4.4e-14, "kT = 10 eV": 2e-13}, "agreement": "Its first level, at 7.52 eV, is within 1% of ωB97M-V's vertical ionisation energy. Its peak is 20% above that on Hartree–Fock's levels, and its rate at kT = 3 eV is 56% above theirs."}, "in_ωB97M-V": {"dipole_moment_D": 2.72, "mean_polarisability_Å³": 17.8}, "atoms_in_ωB97X-D3(BJ)_Å": "Rh 0.000 0.000 0.000; C 0.342 2.220 0.233; C -0.242 1.827 -1.043; C -1.566 1.337 -0.818; C -1.697 1.214 0.586; C -0.546 1.829 1.232; H 1.327 2.663 0.370; H 0.216 1.996 -2.018; H -2.283 1.023 -1.574; H -2.557 0.799 1.112; H -0.391 1.906 2.307; C 0.265 -2.960 -1.454; C 0.532 -1.794 -0.568; N 1.383 -1.411 0.246; H -0.786 -3.268 -1.371; H 0.439 -2.659 -2.498; H 0.924 -3.806 -1.208", "run_times": ["ωB97X-D3(BJ) relaxations of a neutral species, with its vibrations, and its single points in four functionals and with spin–orbit coupling, and its ions at that structure, its Hartree–Fock orbitals and its dipole in small fields, in PySCF (17 atoms): 2,123 s on 8 vCPUs (Intel Xeon).", "ωB97X-D3(BJ) single points of a neutral and its cation, with the neutral's Hartree–Fock orbitals and G0W0 levels, in PySCF (17 atoms): 331 s on 8 vCPUs (AMD EPYC)."]}